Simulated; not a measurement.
{"step": "SiH3CH3* → CH3* + SiH3*", "covered_by": "Cl*, 12 in the cell, or 8.9 a nm²", "face": "Mo₃Si(110)", "about": "Part of a network of reactions for the thermal atomic layer deposition of Mo3Si on itself. The slab was cut from the crystal at rev-vdW-DF2's lattice (a = 4.891 Å), and is 6.7 Å thick, with its lowest 44% of atoms held and Si outermost. In rev-vdW-DF2 it had the lowest surface energy of 15 endings of 5 low-index faces that aren't polar, each in its smallest cell, at chemical potentials midway between those of the film's equilibria with its two neighbouring solids. In rev-vdW-DF2's tests of this slab with Cl, CO and an adatom, a finer k-mesh than the energies' moved an energy of adsorption by up to 0.008 eV (0.5%), a wider cell (where the site was the same) by 0.005 eV (0.3%), and more held layers by 0.05 eV (3.1%), where the percentages are of those energies' mean size.", "method": "Plane-wave PAW DFT in our DFT code. rev-vdW-DF2 made the structures and vibrations, from starts that learned potentials proposed, and r²SCAN+rVV10, optB88-vdW and RPBE are single points on those structures. optB88-vdW is close kin to rev-vdW-DF2, so their agreement shows little. RPBE has no dispersion, so it binds large fragments too weakly, to the slab and to each other. A star marks what is adsorbed. Energies are electronic, with no zero-point energy unless they say so. PET-MAD ran with D3 dispersion. The slab is Mo48Si24, with its lowest 32 atoms held, in a cell of 1.35 nm² by 25 Å, with a dipole correction. Its k-mesh is 2×2 shifted for structures and 3×3 shifted for energies, which are extrapolated from a Gaussian smearing of 0.2 eV. Each energy had a search for lower electronic states. rev-vdW-DF2's also tested for a magnet, and the other methods have spin only where it found one. In a bond or a structure the slab's atoms are marked (s) and the layer's (l), and z is from the slab's highest atom under the layer alone. Atoms count as bonded within 1.22 times the sum of their covalent radii plus 0.1 Å, and hollows of different stacking aren't told apart. Wavenumbers are with the slab held still, so by the reduced mass the stretch of a bond to one of its atoms is too low, by up to about half where that atom is much the lighter. The layer is held still too, so the stretch of a heavy atom's bond to one of its light atoms can be several times too low. The layer's copies are spectators, and whatever the equation names is added to them. Every structure has that same count, which stay whole on the slab but are arranged anew, and its energy is taken against the layer alone, as its own search arranged it, which needn't be the lowest way. What is added can squeeze the spectators into the rest of a small cell, which can cost more than on a wide face at this coverage. Only a metal atom that is added, bare or in a complex, may bond to spectators, and not if one of its ligands is their like. Any other bond to one counts as another species, and so as another step. Whether such a layer would form, or last at a process's temperature, isn't tested here. Each reactant and product is at its lowest found, in a cell of its own with the whole layer. But SiH3CH3* was sought by landing the free molecule, so a lower form may lie behind a barrier. A path may pass through such a form, and the values still count from the given one.", "the_layer_alone_in_rev-vdW-DF2": {"copies_by_their_bonds": {"Cl to 1 Mo": 4, "Cl to 1 Si": 4, "Cl to 1 Mo and 1 Si": 4}}, "search": "The learned potential PET-MAD began 36 scans and 80 guesses with the bonds half made, tried tops in 144 further arrangements of the spectators, and refined the lowest. DFT tried 2 of its lowest paths, and a lower one may exist. Moves between sites, of the spectators too, are taken to be faster than the step.", "known_errors": ["Against 15 barriers of small molecules on Ru, Rh, Ir and NiAl, derived from measurements (three are those of functionals that match molecular beams, one of them RPBE), the mean absolute error was 0.41 eV (46% of the mean size) in rev-vdW-DF2, 0.50 (55%) in r²SCAN+rVV10, 0.35 (39%) in optB88-vdW and 0.16 (18%) in RPBE. On average rev-vdW-DF2 put the 7 from the gas 0.56 eV (77%) too low, the 5 splittings on the surface 0.29 eV (31%) too low and the 3 recombinations 0.28 eV (22%) too high. In rev-vdW-DF2, 29 differences between them of over 0.2 eV (0.87 on average) were 58% off, and 86% had the right sign. So rev-vdW-DF2 missed our pass mark (0.2 eV and 25%, with differences under 50% off and 85% right in sign). RPBE met it. Trends between faces are barely tested. No measured case had a halogen, a precursor or a large ligand, or was on Mo or a silicide.", "That check is of clean faces. Among spectators only two values were checked, water's binding among O on Ru and CO's barrier to burning among O on Rh (with 0.44 of a layer, against the measured 0.5), and the mean absolute error was 0.18 eV (20% of the mean size) in rev-vdW-DF2, 0.33 (37%) in r²SCAN+rVV10, 0.18 (21%) in optB88-vdW and 0.27 (30%) in RPBE. These are too few for a pass.", "A lower arrangement may exist. A fragment that is no step's reactant has seldom had such a start.", "Of 161 random states and tops on covered faces, a search twice as long from another seed found one lower by over 0.1 eV for 29 (18%), by 1.12 eV at most, and only a higher one for 25. It found one for 1 of the 2 that had none.", "In 14 random cases with no spin in the narrower cells, VASP's r²SCAN+rVV10 gave the saddles' heights over their two ends within 0.008 eV of this program's on average (1.0% of their mean size), and 0.04 eV at worst."], "outcome": "The top is a saddle that was converged on DFT's forces, with a negative curvature along its mode. DFT relaxations from its two sides gave the structures before and after it. Those could stop at 0.05 eV/Å, so either may be a shelf and no true minimum.", "top_above_the_reactants_eV": {"covered": {"rev-vdW-DF2": 2.84, "r²SCAN+rVV10": 3.01, "optB88-vdW": 3.03, "RPBE": 4.38, "range": "1.54 eV, 46% of their mean size (0.19 eV without RPBE)"}, "clean": {"rev-vdW-DF2": 0.89, "r²SCAN+rVV10": 0.88, "optB88-vdW": 0.96, "RPBE": 0.99}}, "top_above_the_free_molecule_eV": {"covered": {"rev-vdW-DF2": 2.63, "r²SCAN+rVV10": 2.71, "optB88-vdW": 2.78, "RPBE": 4.44, "range": "1.81 eV, 58% of their mean size (0.15 eV without RPBE)", "signs": "agree"}, "clean": {"rev-vdW-DF2": -0.54, "r²SCAN+rVV10": -0.66, "optB88-vdW": -0.34, "RPBE": 0.24}}, "top_above_the_products_eV": {"covered": {"rev-vdW-DF2": 1.25, "r²SCAN+rVV10": 1.38, "optB88-vdW": 1.23, "RPBE": 1.26, "range": "0.15 eV, 12% of their mean size (0.15 eV without RPBE)"}, "clean": {"rev-vdW-DF2": 0.71, "r²SCAN+rVV10": 0.72, "optB88-vdW": 0.74, "RPBE": 0.76}}, "reaction_energy_eV": {"covered": {"rev-vdW-DF2": 1.59, "r²SCAN+rVV10": 1.64, "optB88-vdW": 1.8, "RPBE": 3.12, "range": "1.53 eV, 75% of their mean size (0.21 eV without RPBE)", "signs": "agree"}, "clean": {"rev-vdW-DF2": 0.18, "r²SCAN+rVV10": 0.16, "optB88-vdW": 0.22, "RPBE": 0.23}}, "rise_of_the_top_from_the_clean_face_eV": {"rev-vdW-DF2": 3.17, "r²SCAN+rVV10": 3.38, "optB88-vdW": 3.11, "RPBE": 4.2, "range": "1.09 eV, 31% of their mean size (0.27 eV without RPBE)", "signs": "agree"}, "rates": {"about": "By transition-state theory, at kT/h over the highest in free energy of the top and the two sides, with no tunnelling, diffusion or count of equivalent paths. Where two fragments meet, a constant is per site, and is to be multiplied by both coverages. The adsorbate's atoms vibrate harmonically on a rigid slab, with imaginary modes and those under 50 cm⁻¹ raised to that, which understates the entropy of what is loosely bound. They leave out the layer's own vibrations and the entropy of its arrangements.", "°C": [200, 300, 400], "forward": {"rev-vdW-DF2_zero_point_change_to_the_top_eV": 0.04, "rev-vdW-DF2_prefactor_over_the_top_at_300_°C_per_s": "3.7e+09", "log10_rate_constant_per_s": {"rev-vdW-DF2": [-21.0, -15.8, -12.1], "r²SCAN+rVV10": [-22.9, -17.3, -13.4], "optB88-vdW": [-23.1, -17.5, -13.5], "RPBE": [-37.4, -29.3, -23.6], "range": [16.4, 13.5, 11.5], "range_without_RPBE": [2.1, 1.7, 1.4]}}, "backward": {"rev-vdW-DF2_zero_point_change_to_the_top_eV": 0.03, "rev-vdW-DF2_prefactor_over_the_top_at_300_°C_per_s": "1.0e+12", "log10_rate_constant_per_s": {"rev-vdW-DF2": [-1.5, 0.8, 2.5], "r²SCAN+rVV10": [-2.9, -0.3, 1.5], "optB88-vdW": [-1.4, 0.9, 2.5], "RPBE": [-1.7, 0.7, 2.4], "range": [1.5, 1.2, 1.0], "range_without_RPBE": [1.5, 1.2, 1.0]}}, "from_the_gas": {"about": "Of an ideal gas that is trapped at every collision, and then either leaves or takes this step, on 15 sites a nm². It assumes a free way to where the path begins, which may be a ready hole in the layer, so the real chance may be orders of magnitude lower.", "collisions_per_site_and_s_at_10_Pa": [12000.0, 11000.0, 10000.0], "log10_chance_per_collision_if_the_way_in_is_free": {"rev-vdW-DF2": [-34.0, -28.9, -25.3], "r²SCAN+rVV10": [-34.9, -29.7, -25.9], "optB88-vdW": [-35.6, -30.2, -26.4], "RPBE": [-53.2, -44.8, -38.8], "range": [19.2, 15.9, 13.5], "range_without_RPBE": [1.6, 1.3, 1.1]}}}, "in_rev-vdW-DF2": {"apart": {"SiH3CH3*": "it lies clear of the slab", "CH3*": "C to 1 Si", "SiH3*": "Si to 1 Si"}, "along_the_path": {"before": {"eV_against_the_top_on_the_structures_mesh": -2.14, "parting_C1–Si5_Å": 1.87, "bonded": "no bond to the slab"}, "top": {"eV_against_the_top_on_the_structures_mesh": 0.0, "parting_C1–Si5_Å": 2.52, "bonded": "C to 1 Mo; Si to 1 Mo and 1 Si"}, "after": {"eV_against_the_top_on_the_structures_mesh": -0.51, "parting_C1–Si5_Å": 3.03, "bonded": "C to 1 Mo; Si to 1 Si"}}, "at_the_top": {"bonds_to_the_slab_Å": {"C1–Mo(s)": [2.29], "Si5–Si(s)": [2.44], "Si5–Mo(s)": [2.96]}, "own_bonds_Å": {"C1–H2": 1.1, "C1–H3": 1.09, "C1–H4": 1.1, "Si5–H6": 1.49, "Si5–H7": 1.48, "Si5–H8": 1.5}, "bader_charge_e": -0.14, "bader_charges_e": {"C1": -0.42, "H2": 0.01, "H3": 0.02, "H4": 0.04, "Si5": 2.07, "H6": -0.62, "H7": -0.62, "H8": -0.62}, "work_function_eV": {"the_layer_alone": 5.84, "with_it": 5.47}, "wavenumbers_cm-1": "49i 159 234 241 312 369 420 483 529 596 654 701 801 934 964 1194 1393 1442 2118 2174 2223 2954 3026 3110", "to_the_nearest_spectators_Å": ["H3–Cl(l) 2.37", "H4–Cl(l) 2.37", "H3–Cl(l) 2.39"], "structure_Å": "C1 0.00 0.00 1.72; H2 -0.59 -0.57 2.45; H3 -0.48 0.97 1.77; H4 1.02 0.10 2.10; Si5 0.26 -2.50 1.79; H6 0.98 -2.05 3.01; H7 -1.22 -2.57 1.88; H8 0.68 -3.93 1.58; Mo(s) 0.05 -0.62 -0.48; Si(s) 1.73 -2.54 -0.16; Cl(l) -2.30 2.41 1.27; Cl(l) 3.35 0.32 1.70; Cl(l) 0.97 2.84 1.45"}}, "notes": ["SiH3CH3* is bound differently on the clean face (Si to 2 Mo and 2 Si; H to 1 Mo (×2)), so the two faces' values are of unlike states."], "run_times": ["a search for a fragment's layers with the learned potential PET-MAD (92 atoms): 3,029 s on 16 vCPUs (AMD EPYC).", "anneals by molecular dynamics, and relaxations with a learned potential, and not DFT (84 atoms): 100 s on one shared H100.", "relaxations with a learned potential, and not DFT (84 atoms): 2 s on one shared H100.", "rev-vdW-DF2 relaxation of a slab in our DFT code, 5 runs (84 atoms): 75 to 1,236 s each on 16 vCPUs (AMD EPYC, Intel Xeon).", "rev-vdW-DF2 single point on a slab in our DFT code, with a search for lower electronic states, 4 runs (84 to 92 atoms): 36 to 1,152 s each on 16 vCPUs (AMD EPYC, Intel Xeon).", "a search for a fragment's poses with the learned potential PET-MAD (80 atoms): 609 s on 16 vCPUs (AMD EPYC).", "a search for a step's saddles with the learned potential PET-MAD, 2 runs (80 to 92 atoms): 945 to 4,187 s each on 16 vCPUs (AMD EPYC, Intel Xeon).", "a search for a fragment's poses among spectators with the learned potential PET-MAD (92 atoms): 936 s on 16 vCPUs (AMD EPYC).", "rev-vdW-DF2 search for a saddle and its ends in our DFT code, with the learned potential PET-MAD choosing the steps (92 atoms): 1,680 s on 16 vCPUs (AMD EPYC).", "r²SCAN+rVV10 single point on a slab in our DFT code, with a search for lower electronic states, 2 runs (84 to 92 atoms): 141 to 615 s each on 16 vCPUs (AMD EPYC, Intel Xeon).", "optB88-vdW single point on a slab in our DFT code, with a search for lower electronic states, 2 runs (84 to 92 atoms): 67 to 96 s each on 16 vCPUs (AMD EPYC, Intel Xeon).", "RPBE single point on a slab in our DFT code, with a search for lower electronic states, 2 runs (84 to 92 atoms): 47 to 219 s each on 16 vCPUs (AMD EPYC, Intel Xeon).", "rev-vdW-DF2 force constants of an adsorbate by finite differences in our DFT code, 2 runs (92 atoms): 756 to 1,029 s each on 16 vCPUs (Intel Xeon)."]}